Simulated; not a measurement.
{"formula": "TlCmW2O8", "space_group": "C2/c", "property": "electric field gradients and quadrupole couplings", "method": {"name": "r²SCAN", "program": "dft", "known_error": "In our tests on 74 crystals, none a known magnet or with a U, 83 quadrupole couplings lay typically 10% from the measured ones, but small ones can be far off, and in four salts with nearly degenerate d orbitals Fe's Mössbauer splittings were mostly 1.6 to 3 times too large."}, "notes": ["The gradients are for atoms at rest. Vzz is the tensor's principal value of largest size. A coupling is the size of eQVzz/h, for the isotope's tabulated quadrupole moment Q (Stone, IAEA, INDC(NDS)-0833, 2021). A site's number counts its element's sites in the structure's order.", "Spin–orbit coupling is left out, which can move the gradients at and beside Tl, Cm and W. In our tests it moved some heavy elements' by next to nothing, and Bi's in Bi₂Se₃ by over half.", "We haven't compared a gradient at Tl and W with measurement, so the known error doesn't cover it.", "The gradients are those of the magnetic state, whose order, uneven filling of the orbitals or slight distortion can give a site a gradient or an asymmetry that the structure's symmetry forbids. Where it makes a site's atoms differ, the largest is given. An NQR line leaves out the hyperfine field of that order, which would split it.", "The remaining notes are on the crystal's structure and ground state.", "Rough estimates, from structures that learned potentials relaxed, put some other structures of this formula higher, and DFT didn't calculate them.", "Nearly all the compounds of Cm from which the hull is built are copies of like elements' compounds, so a missing competing phase is likelier than usual.", "In a wide-gap oxide of Ti, V, Nb, Ta, Mo or W, the gap in r²SCAN is typically 0 to 15% below the measured edge of absorption, by our tests.", "With spin–orbit coupling a gap in r²SCAN is usually too narrow, so it needn't be nearer the real one than the gap without.", "r²SCAN can choose the wrong magnetic order, or give one to a crystal that really has none."], "caution": "Some of these results are doubtful; see the notes after them.", "values": {"sites": {"Tl": {"Vzz_1e21_V_per_m2": -2.33, "asymmetry": 0.36}, "Cm": {"Vzz_1e21_V_per_m2": null}, "W": {"Vzz_1e21_V_per_m2": 30.2, "asymmetry": 0.84}, "O1": {"Vzz_1e21_V_per_m2": -2.11, "asymmetry": 0.8, "Vzz_axis": "at 87° to its shortest bond (to W)", "isotope": "17O", "quadrupole_coupling_size_MHz": 1.31, "highest_NQR_line_MHz": 0.358}, "O2": {"Vzz_1e21_V_per_m2": -1.84, "asymmetry": 0.69, "Vzz_axis": "at 61° to its shortest bond (to W)", "isotope": "17O", "quadrupole_coupling_size_MHz": 1.14, "highest_NQR_line_MHz": 0.317}, "O3": {"Vzz_1e21_V_per_m2": 2.36, "asymmetry": 0.27, "Vzz_axis": "along c", "isotope": "17O", "quadrupole_coupling_size_MHz": 1.46, "highest_NQR_line_MHz": 0.431}, "O4": {"Vzz_1e21_V_per_m2": -3.07, "asymmetry": 0.55, "Vzz_axis": "at 60° to its shortest bond (to W)", "isotope": "17O", "quadrupole_coupling_size_MHz": 1.9, "highest_NQR_line_MHz": 0.541}}}, "structure": {"cell": {"a": 10.827, "b": 10.652, "c": 7.61, "beta": 130.64}, "sites": [["Tl", "4e", 0, 0.2063, 0.25], ["Cm", "4e", 0, 0.7737, 0.25], ["W", "8f", 0.1937, 0.4993, 0.7329], ["O", "8f", 0.0248, 0.3944, 0.9747], ["O", "8f", 0.1315, 0.0779, 0.6903], ["O", "8f", 0.188, 0.4295, 0.4401], ["O", "8f", 0.2312, 0.1559, 0.1339]], "relaxed_in": "r²SCAN", "starting_structure": "a guess, made by putting other elements into another crystal's structure, with its cell estimated from like compounds, by learned potentials and a fit to DFT's volumes"}, "ground_state": {"method": "r²SCAN", "program": "dft", "energy_above_hull_meV_per_atom": 0, "magnetic_order": "antiferromagnetic"}, "notes_on_the_results": {"notes": ["In 10²¹ V/m², Vzz comes out as +22.8 (asymmetry 0.47) at Cm. That isn't given as a value, since the f shell may be partly filled, and this calculation can't be relied on for which of its orbitals are filled.", "By Löwdin's projections, O1's p orbital along the axis of Vzz holds 1.70 electrons, and the two across it 1.63 each on average; O3's p orbital along the axis of Vzz holds 1.58 electrons, and the two across it 1.63 each on average; O4's p orbital along the axis of Vzz holds 1.69 electrons, and the two across it 1.59 each on average. These counts move charge from anions to cations, so they compare only between sites with like neighbours, and to about 0.03 electron. In our tests an imbalance of under 0.2 electron followed the gradient poorly.", "Where the asymmetry is near 1, Vzz's sign and axis say little."]}, "run_times": {"this_property": ["r²SCAN single point with electric field gradients (24 atoms, 5×5×5 k-mesh, spin-polarised): 43 s on 16 vCPUs (AMD EPYC).", "r²SCAN single point (24 atoms, 5×5×5 k-mesh, spin-polarised): 2.2 min on 16 vCPUs (Intel Xeon).", "Together these used 46 vCPU-minutes."]}}